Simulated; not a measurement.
{"material": "Pnma NiSi(001) on Pm-3m LaMg(110)", "family": "joints between two conductors", "design": {"substrate": "LaMg", "film": "NiSi", "fit": 1}, "method": "One abrupt interface between two stoichiometric slabs in vacuum, at 0 K, with the film strained to the substrate. Indices are on the axes of each space group's standard setting. Each crystal was relaxed beforehand in r²SCAN+rVV10 in VASP. The learned potential PET-MAD ranked its faces and endings, and with D3 chose the arrangement, and but for magnetic metals and some other magnets set the film's thinning and inner displacements and each slab's far face, which DFT holds as they are. r²SCAN+rVV10 in our DFT code (PAW, 480 eV, dipole correction) relaxed up to 6 Å on each side of the interface, and the same atoms of each slab alone, for up to three pairs of endings. The values are those of the pair with the highest work of separation less the cost of its two cuts, which is the potential's less what the bare slabs gain in DFT.", "check_against_measurements": {"summary": "The works were compared with published values for 30 pairs. The 6 pairs of solid elements, whose values rest on estimated surface energies, were 0.27 J/m² off (root mean square), but the 24 of a metal on a carbide, nitride or boride, mostly measured as liquid drops and then raised by 28% (the median by which the solid metals' calculated surface energies exceed their liquids' measured surface tensions), were 1.3 J/m² too high on average, and their differences hardly beat predicting none (1.15 against 1.26 J/m²). The work functions of 41 faces, nearly all of elements, were 0.31 eV off, and 0.11 eV too low on average. Works between other compounds, and the distance, are unchecked. About a fifth of the library was added after this comparison: most of its magnets, ordered alloys and semimetals, every crystal of over 24 atoms, and those with Pr, Nd or a noble gas.", "properties": {"work of separation": {"bar": "missed, with an error in a change of 1.18 J/m², against a bar of 0.45 and 1.44 for predicting no change", "least_change_taken_as_resolved": "1.45 J/m²"}, "contact potential": {"bar": "missed, with an error in a change of 0.41 eV, against a bar of 0.30 and 0.82 for predicting no change", "least_change_taken_as_resolved": "0.45 eV"}}}, "warnings": ["Nothing tests whether the two crystals would react, or whether this interface could be grown. Other faces, endings or oxygen contents can give very different values."], "substrate": {"formula": "LaMg", "space_group": "Pm-3m", "lattice_lengths_A": [3.963, 3.963, 3.963], "face": "(110)", "cells_in_the_ending": 1, "outer_planes_before_relaxing": "LaMg, LaMg at 2.8 Å", "bare_work_function_eV": 3.37}, "film": {"formula": "NiSi", "space_group": "Pnma", "lattice_lengths_A": [5.109, 3.329, 5.567], "face": "(001)", "cells_in_the_ending": 1, "outer_planes_before_relaxing": "Si, Ni at 0.6 Å, Ni at 1.3 Å, Si at 1.9 Å", "note": "The lattice lengths are the unstrained crystal's, and the bare levels the strained film's.", "bare_work_function_eV": 4.63}, "fit": "4 cells of NiSi(001) on 3 of LaMg(110), with [010] along [1-11], in 66.6 Å² and 110 atoms; the film is strained by +3.1% and −5.0% in the plane and +0.5% along its normal", "values": {"work_of_separation_J_per_m2": 2.87, "shortest_distance_across_A": 2.64, "contact_potential_eV": 1.27}, "standard_errors": {}, "definitions": {"work_of_separation_J_per_m2": "The energy to part the interface into two relaxed slabs, with the film still strained.", "shortest_distance_across_A": "The shortest distance between an atom of the substrate and one of the film.", "contact_potential_eV": "The film's work function less the substrate's, on the bare faces that join."}, "search": ["the learned potential PET-MAD, with D3's dispersion, relaxed 32 placings, and has a work of separation of 2.92 J/m² for this one", "LaMg ends, before relaxing and in one cell of its face, in LaMg, LaMg at 2.8 Å", "NiSi ends, before relaxing and in one cell of its face, in Si, Ni at 0.6 Å, Ni at 1.3 Å, Si at 1.9 Å"], "other_endings": [], "bonding": "shortest distance across 2.64 Å (Si–Mg, the film's atom first); contacts within 1.17 times their covalent radii and 0.7 Å of both atoms' shortest: Si–Mg 9.0 per nm² at 2.64–2.94 Å, Ni–Mg 10.5 per nm² at 2.66–3.02 Å, Si–La 10.5 per nm² at 2.86–3.38 Å, Ni–La 7.5 per nm² at 2.91–3.19 Å", "structure": {"cell_A": [[3.963, 5.605, 0.0], [-7.927, 5.605, 0.0], [0.0, 0.0, 40.32]], "symbols": "La Mg La Mg La Mg La Mg La Mg La Mg La Mg La Mg La Mg La Mg La Mg La Mg La Mg La Mg La Mg Si Ni Ni Si Si Ni Ni Si Si Ni Ni Si Si Ni Ni Si Si Ni Ni Si Si Ni Ni Si Si Ni Ni Si Si Ni Ni Si Si Ni Ni Si Si Ni Ni Si Si Ni Ni Si Si Ni Ni Si Si Ni Ni Si Si Ni Ni Si Si Ni Ni Si Si Ni Ni Si Si Ni Ni Si Si Ni Ni Si Si Ni Ni Si Si Ni Ni Si", "substrate_atoms": 30, "positions_from_the_learned_potential_A": [[-3.96, 5.6, 7.41], [-1.98, 8.4, 7.41], [-3.96, 8.41, 10.12], [-1.98, 5.61, 10.09], [-3.96, 5.61, 12.9], [-1.98, 8.41, 12.9], [-3.85, 8.58, 15.59], [-1.82, 5.85, 15.71], [-3.82, 6.06, 18.68], [-1.71, 8.67, 18.85], [-3.96, 11.2, 7.41], [-5.95, 8.4, 7.41], [-0.0, 2.8, 10.12], [-5.94, 5.61, 10.09], [0.0, 0.0, 12.9], [1.98, 2.8, 12.9], [-0.15, 2.85, 15.59], [-5.81, 5.84, 15.69], [-4.16, 10.62, 17.9], [1.62, 2.41, 18.22], [-0.0, 5.6, 7.41], [-1.98, 2.79, 7.41], [-3.96, 2.8, 10.12], [1.99, 5.61, 10.09], [-0.0, 5.61, 12.9], [-1.98, 2.8, 12.9], [-3.8, 3.05, 15.91], [1.77, 5.68, 15.51], [0.25, 5.45, 18.69], [-1.27, 2.32, 19.19], [0.43, 5.22, 32.91], [0.6, 2.99, 32.58], [-5.32, 7.18, 31.93], [2.41, 3.82, 31.51], [-0.0, 3.42, 30.4], [-0.23, 5.68, 29.89], [1.77, 4.27, 29.24], [-5.93, 7.61, 28.68], [0.44, 5.21, 27.69], [0.68, 2.94, 27.12], [-5.27, 7.14, 26.47], [2.42, 3.81, 25.89], [0.02, 3.4, 24.91], [-0.2, 5.66, 24.33], [1.75, 4.27, 23.7], [-5.98, 7.66, 23.1], [0.55, 5.13, 21.98], [0.58, 2.84, 21.41], [-5.17, 7.31, 20.96], [2.36, 3.86, 20.34], [-3.54, 8.02, 32.91], [-3.36, 5.8, 32.58], [-1.36, 4.38, 31.93], [-1.56, 6.62, 31.51], [-3.97, 6.22, 30.4], [-4.2, 8.49, 29.89], [-2.2, 7.08, 29.24], [-1.97, 4.81, 28.68], [-3.52, 8.01, 27.69], [-3.29, 5.74, 27.12], [-1.3, 4.34, 26.47], [-1.54, 6.61, 25.89], [-3.97, 6.22, 24.89], [-4.18, 8.5, 24.31], [-2.18, 7.06, 23.72], [-1.96, 4.79, 23.16], [-3.42, 7.97, 22.12], [-3.38, 5.65, 21.67], [-1.38, 4.4, 20.93], [-1.61, 6.67, 20.67], [-1.55, 2.41, 32.91], [2.58, 5.8, 32.58], [-3.34, 9.98, 31.93], [0.43, 1.01, 31.51], [1.98, 6.22, 30.4], [-2.21, 2.88, 29.89], [-0.22, 1.47, 29.24], [-3.95, 10.41, 28.68], [-1.54, 2.4, 27.69], [2.66, 5.74, 27.12], [-3.29, 9.94, 26.47], [0.44, 1.0, 25.89], [2.0, 6.21, 24.9], [-2.19, 2.87, 24.36], [-0.23, 1.48, 23.68], [-4.03, 10.46, 23.0], [-1.58, 2.45, 22.12], [2.8, 5.94, 21.24], [-3.35, 9.81, 20.87], [-7.02, 6.36, 20.21], [-5.52, 5.22, 32.91], [-1.38, 8.6, 32.58], [0.62, 7.18, 31.93], [-3.54, 3.82, 31.51], [-1.99, 9.03, 30.4], [-6.18, 5.68, 29.89], [-4.18, 4.27, 29.24], [0.02, 7.61, 28.68], [-5.51, 5.21, 27.69], [-1.3, 8.54, 27.12], [0.68, 7.14, 26.47], [-3.52, 3.81, 25.89], [-1.97, 9.03, 24.9], [-6.2, 5.68, 24.28], [-4.21, 4.3, 23.72], [0.03, 7.62, 23.18], [-5.57, 5.26, 22.05], [-1.22, 8.67, 21.64], [0.64, 7.16, 21.02], [-3.4, 3.64, 20.21]], "relaxed_positions_A": [[-3.96, 5.6, 7.41], [-1.98, 8.4, 7.41], [-3.96, 8.41, 10.12], [-1.98, 5.61, 10.09], [-3.96, 5.61, 12.9], [-1.98, 8.41, 12.9], [-3.86, 8.58, 15.67], [-1.9, 5.74, 15.65], [-3.68, 5.87, 18.65], [-1.77, 8.73, 18.99], [-3.96, 11.2, 7.41], [-5.95, 8.4, 7.41], [-0.0, 2.8, 10.12], [-5.94, 5.61, 10.09], [0.0, 0.0, 12.9], [1.98, 2.8, 12.9], [-0.09, 2.85, 15.66], [-5.81, 5.79, 15.73], [-4.28, 10.66, 18.06], [1.7, 2.32, 18.36], [-0.0, 5.6, 7.41], [-1.98, 2.79, 7.41], [-3.96, 2.8, 10.12], [1.99, 5.61, 10.09], [0.0, 5.61, 12.9], [-1.98, 2.8, 12.9], [-3.89, 2.92, 15.83], [1.82, 5.68, 15.5], [0.3, 5.44, 18.71], [-1.34, 2.42, 19.26], [0.42, 5.22, 33.02], [0.59, 2.99, 32.69], [-5.34, 7.18, 32.04], [2.4, 3.82, 31.62], [-0.02, 3.42, 30.51], [-0.24, 5.68, 30.0], [1.75, 4.27, 29.35], [-5.94, 7.61, 28.79], [0.43, 5.21, 27.8], [0.67, 2.94, 27.23], [-5.28, 7.14, 26.58], [2.41, 3.81, 26.0], [0.01, 3.39, 25.0], [-0.23, 5.66, 24.45], [1.74, 4.27, 23.8], [-5.96, 7.64, 23.15], [0.55, 5.1, 22.07], [0.57, 2.8, 21.52], [-5.16, 7.27, 21.01], [2.34, 3.84, 20.48], [-3.55, 8.02, 33.02], [-3.38, 5.8, 32.69], [-1.37, 4.38, 32.04], [-1.57, 6.62, 31.62], [-3.98, 6.22, 30.51], [-4.21, 8.49, 30.0], [-2.21, 7.08, 29.35], [-1.98, 4.81, 28.79], [-3.54, 8.01, 27.8], [-3.3, 5.74, 27.23], [-1.32, 4.34, 26.58], [-1.55, 6.61, 26.0], [-3.98, 6.21, 24.99], [-4.21, 8.49, 24.44], [-2.2, 7.07, 23.83], [-1.95, 4.79, 23.22], [-3.46, 7.97, 22.24], [-3.35, 5.7, 21.77], [-1.36, 4.42, 21.01], [-1.64, 6.66, 20.67], [-1.57, 2.41, 33.02], [2.57, 5.8, 32.69], [-3.35, 9.98, 32.04], [0.41, 1.01, 31.62], [1.97, 6.22, 30.51], [-2.23, 2.88, 30.0], [-0.23, 1.47, 29.35], [-3.96, 10.41, 28.79], [-1.55, 2.4, 27.8], [2.65, 5.74, 27.23], [-3.3, 9.94, 26.58], [0.43, 1.0, 26.0], [2.0, 6.2, 25.0], [-2.21, 2.88, 24.47], [-0.25, 1.48, 23.75], [-4.01, 10.43, 23.12], [-1.61, 2.46, 22.19], [2.79, 5.92, 21.41], [-3.36, 9.8, 20.99], [-7.04, 6.34, 20.31], [-5.53, 5.22, 33.02], [-1.39, 8.6, 32.69], [0.61, 7.18, 32.04], [-3.55, 3.82, 31.62], [-2.0, 9.03, 30.51], [-6.19, 5.68, 30.0], [-4.19, 4.27, 29.35], [0.0, 7.61, 28.79], [-5.52, 5.21, 27.8], [-1.32, 8.54, 27.23], [0.66, 7.14, 26.58], [-3.54, 3.81, 26.0], [-1.98, 9.03, 24.99], [-6.21, 5.69, 24.39], [-4.22, 4.29, 23.8], [0.03, 7.59, 23.25], [-5.53, 5.22, 22.1], [-1.27, 8.59, 21.76], [0.61, 7.11, 21.07], [-3.46, 3.68, 20.47]], "largest_force_eV_per_A": 0.069}, "run_times": ["structure search with the learned potential PET-MAD and D3 (110 atoms): 174 s on 16 vCPUs (Intel Xeon).", "r²SCAN+rVV10 relaxation of a slab in our DFT code, 3 runs (30 to 110 atoms): 19 to 537 s each on 16 vCPUs (AMD EPYC, Intel Xeon).", "r²SCAN+rVV10 single point of a slab in our DFT code, 3 runs (30 to 110 atoms): 25 to 238 s each on 16 vCPUs (AMD EPYC, Intel Xeon)."]}